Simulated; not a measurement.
{"formula": "Ca2GaGeN", "space_group": "P2_1/m", "property": "Seebeck coefficient against doping and temperature", "of": {"carriers": "electrons"}, "method": {"name": "Boltzmann equation at a constant relaxation time, on HSE06's bands with spin–orbit coupling, as our own script fitted them to its levels and r²SCAN's", "program": "The DFT code and BoltzTraP2 26.3.1", "known_error": "In our tests on five undoped semimetals at 300 K, it had the wrong sign in two, and missed the measured coefficients by 8 to 79 μV/K, while it gave another, Fe₂VAl, a false gap of about 1 eV. In later tests with the DFT code on ScAs and WSi₂, whose bands overlap by over 1 eV, it had the right signs, and missed their small coefficients by up to 7 μV/K. In our tests on 16 doped crystals with gaps under 1 eV in r²SCAN, it missed 66 measured coefficients by 20 μV/K in the median, and nine in ten by under 70."}, "notes": ["BoltzTraP2 interpolated the bands from 663 k-points that symmetry leaves distinct, and misses further points near the edges by about 3 meV.", "The undoped values hang on the gap, and the coefficient above all on the assumption that electrons and holes have the same relaxation time. At 300 K they hold only for a perfect crystal, since a real one's defects can outnumber so few carriers.", "Each mass is that of one parabolic band with as many electrons and the same conductivity or Seebeck coefficient. Those are of the electrons alone, and count the undoped crystal's own among them.", "The values without an axis are for grains of all orientations side by side. In so low a symmetry the axes are the conductivity's principal ones, which are found anew at each doping and temperature.", "While one sign of carrier conducts, the coefficient depends on how the relaxation time changes with energy, and not on its length. The second set of values has scattering in proportion to the density of states, which in doped crystals missed measurements by more, nearly always falling short, and sometimes had the wrong sign.", "The highest power factor is sought among the dopings of 10¹⁷ to 10²¹ per cm³ that give the coefficient the carriers' own sign, and leave the Fermi level within 0.5 eV of the gap.", "Doping only moves the Fermi level in the static crystal's bands, which is crude at 10²¹ per cm³. Phonon drag and polarons are left out, and whether the crystal can be so doped or so heated isn't calculated."], "caution": "Some of these results are doubtful; see the notes after them.", "structure": {"cell": {"a": 6.644, "b": 3.91, "c": 8.175, "beta": 108.13}, "sites": [["Ca", "2e", 0.1799, 0.25, 0.3725], ["Ca", "2e", 0.1942, 0.25, 0.9673], ["Ga", "2e", 0.5327, 0.25, 0.7516], ["Ge", "2e", 0.6879, 0.25, 0.3017], ["N", "2e", 0.8307, 0.25, 0.8303]], "relaxed_in": "r²SCAN", "starting_structure": "a calculated one, made by putting other elements into a structure from the Materials Project or the Crystallography Open Database and relaxing it with the learned potential PET-OMat"}, "values": {"net_doping_per_cm3": [1e+18, 1e+19, 1e+20, 1e+21], "seebeck_coefficient_microvolt_per_K": {"300 K": [-563, -365, -175, -43], "600 K": [25, -405, -249, -83], "900 K": [147, -24, -278, -115]}, "seebeck_coefficient_with_scattering_by_density_of_states_microvolt_per_K": {"300 K": [-522, -327, -146, -16], "600 K": [350, -208, -209, -41], "900 K": [267, 241, -169, -73]}, "seebeck_coefficient_by_axis_microvolt_per_K": {"best conducting": {"300 K": [-568, -371, -179, -48], "600 K": [162, -387, -256, -96], "900 K": [222, 80, -280, -133]}, "second": {"300 K": [-558, -360, -170, -33], "600 K": [-394, -426, -238, -62], "900 K": [-204, -323, -271, -85]}, "third": {"300 K": [-556, -360, -175, -46], "600 K": [-174, -426, -252, -78], "900 K": [-52, -195, -283, -101]}}, "conductivity_over_relaxation_time_1e18_per_ohm_m_s": {"300 K": [0.044, 0.44, 4.3, 36], "600 K": [0.15, 0.42, 4.0, 34], "900 K": [1.2, 1.0, 3.7, 31]}, "conductivity_over_relaxation_time_by_axis_1e18_per_ohm_m_s": {"best conducting": {"300 K": [0.066, 0.66, 6.6, 59], "600 K": [0.33, 0.68, 6.3, 57], "900 K": [2.8, 2.2, 6.2, 55]}, "second": {"300 K": [0.051, 0.5, 4.8, 35], "600 K": [0.09, 0.44, 4.2, 31], "900 K": [0.46, 0.62, 3.6, 27]}, "third": {"300 K": [0.016, 0.16, 1.5, 14], "600 K": [0.04, 0.15, 1.4, 12], "900 K": [0.24, 0.27, 1.3, 11]}}, "undoped_seebeck_coefficient_microvolt_per_K": {"300 K": 361, "600 K": 207, "900 K": 162}, "undoped_seebeck_coefficient_with_scattering_by_density_of_states_microvolt_per_K": {"300 K": 695, "600 K": 373, "900 K": 266}, "undoped_seebeck_coefficient_by_axis_microvolt_per_K": {"best conducting": {"300 K": 527, "600 K": 302, "900 K": 232}, "second": {"300 K": -379, "600 K": -239, "900 K": -182}, "third": {"300 K": 92, "600 K": 6, "900 K": -38}}, "undoped_conductivity_over_relaxation_time_1e18_per_ohm_m_s": {"300 K": 0.0011, "600 K": 0.18, "900 K": 1.2}, "undoped_conductivity_over_relaxation_time_by_axis_1e18_per_ohm_m_s": {"best conducting": {"300 K": 0.0027, "600 K": 0.42, "900 K": 2.9}, "second": {"300 K": 0.0005, "600 K": 0.072, "900 K": 0.45}, "third": {"300 K": 0.00027, "600 K": 0.039, "900 K": 0.25}}, "undoped_carriers_of_each_sign_per_cm3": {"300 K": 6400000000000000.0, "600 K": 1.1e+18, "900 K": 7.9e+18}, "fermi_level_above_the_conduction_band_bottom_eV": {"300 K": [-0.11, -0.05, 0.03, 0.2], "600 K": [-0.24, -0.15, -0.02, 0.19], "900 K": [-0.28, -0.24, -0.08, 0.17]}, "conductivity_mass_in_electron_masses": {"300 K": [0.64, 0.64, 0.66, 0.79], "600 K": [0.7, 0.7, 0.71, 0.84], "900 K": [0.77, 0.77, 0.78, 0.91]}, "seebeck_mass_in_electron_masses": {"300 K": [1.7, 1.7, 1.7, 1.4], "600 K": [1.6, 1.6, 1.6, 1.5], "900 K": [1.5, 1.5, 1.5, 1.4]}, "highest_power_factor_over_relaxation_time_1e10_W_per_m_K2_s": {"300 K": 13, "600 K": 30, "900 K": 45}, "doping_at_that_power_factor_per_cm3": {"300 K": 1e+20, "600 K": 3e+20, "900 K": 5e+20}, "seebeck_coefficient_at_that_power_factor_microvolt_per_K": {"300 K": -155, "600 K": -158, "900 K": -164}, "gap_of_these_bands_eV": 0.42}, "ground_state": {"method": "r²SCAN", "program": "dft", "energy_above_hull_meV_per_atom": 0, "magnetic_order": "none"}, "notes_on_the_results": {"notes": ["The bands are r²SCAN's, corrected by a fit to HSE06's own levels at 42 k-points. Near the edges the fit misses a point that is left out of it by about 2 meV, on average.", "The bands have a gap of 0.42 eV, against a gap of 0.11 eV in r²SCAN with spin–orbit coupling. HSE06 was made self-consistent on a thin k-mesh, which can widen a narrow gap by about 0.05 eV.", "Within 0.3 eV of their bottom, the conduction bands have minima at a point near k = (0.37, 0.5, −0.35) (2 valleys, shared by 2 bands). Here k is in the reciprocal axes of the conventional cell. Valleys with a barrier of under 15 meV between them count as one.", "The undoped crystal's own electrons and holes change the coefficient by 10 μV/K or more up to 10¹⁹ per cm³ at 600 K and up to 10²⁰ at 900 K, and the second set's often at heavier doping and lower temperature too. Those values, of which some even have their sign reversed, hang on the gap, and on giving electrons and holes the same relaxation time.", "The remaining notes are on the crystal's structure and ground state.", "In r²SCAN, a gap as narrow as this crystal's is often half the real one, or less."]}, "run_times": {"this_property": ["r²SCAN+SOC single point with band energies, 8 runs (10 atoms, 96 k-points): from 12 s (bands at 12 k-points) to 40 s (bands at 127 k-points) on 16 vCPUs (AMD EPYC), summing to 4.0 min.", "Gaussian-process model of a hybrid's correction to the bands, 3 runs: 1 to 2 s each on 4 vCPUs (AMD EPYC), summing to 4 s.", "HSE06+SOC single point with band energies, 2 runs (10 atoms, 30 k-points, light settings): 79 s (bands at 12 k-points) and 86 s (bands at 18 k-points) on 16 vCPUs (AMD EPYC).", "BoltzTraP2, band interpolation and Boltzmann transport (10 atoms, 5 bands, 663 irreducible k-points): 25 s on 4 vCPUs (AMD EPYC).", "BoltzTraP2, band interpolation and search for valleys (10 atoms, 5 bands, 663 irreducible k-points): 24 s on 4 vCPUs (AMD EPYC).", "Together these used 1.8 vCPU-hours."]}}